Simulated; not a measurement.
{"material": "Pa-3 PdSb₂(100) on P-62m TaN(11-20)", "family": "joints between two conductors", "design": {"substrate": "TaN", "film": "PdSb2", "fit": 1}, "method": "One abrupt interface between two stoichiometric slabs in vacuum, at 0 K, with the film strained to the substrate. Indices are on the axes of each space group's standard setting. Each crystal was relaxed beforehand in r²SCAN+rVV10 in VASP. The learned potential PET-MAD ranked its faces and endings, and with D3 chose the arrangement, and but for magnetic metals and some other magnets set the film's thinning and inner displacements and each slab's far face, which DFT holds as they are. r²SCAN+rVV10 in our DFT code (PAW, 480 eV, dipole correction) relaxed up to 6 Å on each side of the interface, and the same atoms of each slab alone, for up to three pairs of endings. The values are those of the pair with the highest work of separation less the cost of its two cuts, which is the potential's less what the bare slabs gain in DFT. That pair's bare substrate is then looked up in a table, made once beforehand, of the slabs that this library's calculations relaxed for the same cut of that face. The lowest in the same cell and on the same k-mesh is taken, unless one on another mesh, or in a smaller cell that tiles this one, is clearly lower. Any with more paired anions is passed over. The table's slab is run as it stands, in this cell and on this k-mesh, and here it's 0.43 J/m² lower than the search's own. So the work of separation, the substrate's bare levels and the contact potential are that slab's. The bare film is the search's own, and may not be its lowest.", "check_against_measurements": {"summary": "The works were compared with published values for 30 pairs. The 6 pairs of solid elements, whose values rest on estimated surface energies, were 0.27 J/m² off (root mean square), but the 24 of a metal on a carbide, nitride or boride, mostly measured as liquid drops and then raised by 28% (the median by which the solid metals' calculated surface energies exceed their liquids' measured surface tensions), were 1.3 J/m² too high on average, and their differences hardly beat predicting none (1.15 against 1.26 J/m²). The work functions of 41 faces, nearly all of elements, were 0.31 eV off, and 0.11 eV too low on average. Works between other compounds, and the distance, are unchecked. About a fifth of the library was added after this comparison: most of its magnets, ordered alloys and semimetals, every crystal of over 24 atoms, and those with Pr, Nd or a noble gas.", "properties": {"work of separation": {"bar": "missed, with an error in a change of 1.18 J/m², against a bar of 0.45 and 1.44 for predicting no change", "least_change_taken_as_resolved": "1.45 J/m²"}, "contact potential": {"bar": "missed, with an error in a change of 0.41 eV, against a bar of 0.30 and 0.82 for predicting no change", "least_change_taken_as_resolved": "0.45 eV"}}}, "warnings": ["Nothing tests how far the two crystals would react in time, or whether this interface could be grown. Other faces, endings or oxygen contents can give very different values."], "caution": "Some of these results are doubtful; see the notes after them.", "substrate": {"formula": "TaN", "space_group": "P-62m", "lattice_lengths_A": [5.193, 5.193, 2.905], "face": "(11-20)", "cells_in_the_ending": 1, "outer_planes_before_relaxing": "N₂, N at 0.5 Å, Ta₃ at 1.0 Å, N₂ at 2.6 Å", "on_the_relaxed_bare_face": "each element's outermost atom lies at a depth of 0.0 Å for N and 0.6 Å for Ta", "bare_work_function_eV": 5.16}, "film": {"formula": "PdSb2", "space_group": "Pa-3", "lattice_lengths_A": [6.495, 6.495, 6.495], "face": "(100)", "cells_in_the_ending": 1, "outer_planes_before_relaxing": "Sb₂, Pd₂ at 0.8 Å, Sb₂ at 1.6 Å", "on_the_relaxed_bare_face": "each element's outermost atom lies at a depth of 0.0 Å for Sb and 0.8 Å for Pd", "note": "The lattice lengths are the unstrained crystal's, and the bare levels the strained film's.", "bare_work_function_eV": 4.58}, "fit": "3 cells of PdSb₂(100) on 5 of TaN(11-20), with [011] along [1-101], in 130.6 Å² and 222 atoms; the film is strained by +3.2% and +0.0% in the plane and −1.2% along its normal", "values": {"work_of_separation_J_per_m2": null, "shortest_distance_across_A": 2.1, "contact_potential_eV": -0.58}, "standard_errors": {}, "definitions": {"work_of_separation_J_per_m2": "The energy to part the interface into two relaxed slabs, with the film still strained.", "shortest_distance_across_A": "The shortest distance between an atom of the substrate and one of the film.", "contact_potential_eV": "The film's work function less the substrate's, on the bare faces that join."}, "search": ["TaN ends, before relaxing and in one cell of its face, in N₂, N at 0.5 Å, Ta₃ at 1.0 Å, N₂ at 2.6 Å", "PdSb₂ ends, before relaxing and in one cell of its face, in Sb₂, Pd₂ at 0.8 Å, Sb₂ at 1.6 Å"], "other_endings": [], "bonding": "shortest distance across 2.10 Å (Sb–N, the film's atom first); contacts within 1.17 times their covalent radii and 0.7 Å of both atoms' shortest: Sb–N 4.6 per nm² at 2.10–2.23 Å, Pd–N 0.8 per nm² at 2.36 Å, Pd–Ta 0.8 per nm² at 3.46 Å", "structure": {"cell_A": [[2.905, 8.994, 0.0], [-14.525, 0.0, 0.0], [0.0, 0.0, 38.4]], "symbols": "Ta Ta Ta N N N Ta Ta Ta N N N Ta Ta Ta N N N Ta Ta Ta N N N Ta Ta Ta N N N Ta Ta Ta N N N Ta Ta Ta N N N Ta Ta Ta N N N Ta Ta Ta N N N Ta Ta Ta N N N Ta Ta Ta N N N Ta Ta Ta N N N Ta Ta Ta N N N Ta Ta Ta N N N Ta Ta Ta N N N Ta Ta Ta N N N Ta Ta Ta N N N Ta Ta Ta N N N Ta Ta Ta N N N Ta Ta Ta N N N Ta Ta Ta N N N Ta Ta Ta N N N Ta Ta Ta N N N Ta Ta Ta N N N Ta Ta Ta N N N Sb Sb Pd Pd Sb Sb Sb Sb Pd Pd Sb Sb Sb Sb Pd Pd Sb Sb Sb Sb Pd Pd Sb Sb Sb Sb Pd Pd Sb Sb Sb Sb Pd Pd Sb Sb Sb Sb Pd Pd Sb Sb Sb Sb Pd Pd Sb Sb Sb Sb Pd Pd Sb Sb Sb Sb Pd Pd Sb Sb Sb Sb Pd Pd Sb Sb Sb Sb Pd Pd Sb Sb", "substrate_atoms": 150, "positions_from_the_learned_potential_A": [[-11.62, 0.01, 7.13], [-10.17, 6.02, 7.48], [-10.17, 3.0, 7.49], [-11.62, 4.51, 7.39], [-11.62, 7.41, 8.32], [-11.62, 1.61, 8.33], [-11.62, 4.5, 9.76], [-10.16, 1.49, 9.93], [-10.17, 7.51, 9.93], [-11.62, 0.0, 10.49], [-11.62, 2.79, 10.87], [-11.62, 6.21, 10.87], [-11.62, 0.0, 12.49], [-10.17, 6.0, 12.49], [-10.17, 3.0, 12.49], [-11.62, 4.5, 13.04], [-11.62, 7.23, 13.51], [-11.62, 1.77, 13.51], [-11.61, 4.51, 15.09], [-10.17, 1.5, 15.08], [-10.17, 7.5, 15.09], [-11.62, 0.02, 15.67], [-11.62, 2.75, 16.07], [-11.61, 6.27, 16.11], [-11.62, 0.02, 17.71], [-10.17, 5.97, 17.71], [-10.19, 3.0, 17.68], [-11.61, 4.5, 18.28], [-11.64, 7.24, 18.63], [-11.61, 1.76, 18.56], [-8.71, 0.01, 7.13], [-7.26, 6.02, 7.48], [-7.26, 3.0, 7.49], [-8.71, 4.51, 7.39], [-8.72, 7.41, 8.32], [-8.71, 1.61, 8.33], [-8.72, 4.5, 9.76], [-7.26, 1.49, 9.93], [-7.26, 7.51, 9.93], [-8.71, 0.0, 10.49], [-8.71, 2.79, 10.87], [-8.71, 6.21, 10.87], [-8.71, 0.0, 12.49], [-7.26, 6.0, 12.49], [-7.26, 3.0, 12.49], [-8.71, 4.5, 13.04], [-8.71, 7.23, 13.51], [-8.71, 1.77, 13.51], [-8.71, 4.49, 15.1], [-7.27, 1.49, 15.09], [-7.26, 7.49, 15.08], [-5.81, 8.98, 15.68], [-8.71, 2.72, 16.11], [-8.72, 6.27, 16.1], [-5.82, 8.94, 17.71], [-7.25, 5.98, 17.69], [-7.27, 3.01, 17.72], [-8.72, 4.49, 18.23], [-8.7, 7.2, 18.65], [-8.76, 1.75, 18.63], [-5.81, 0.01, 7.13], [-4.36, 6.02, 7.48], [-4.36, 3.0, 7.49], [-5.81, 4.51, 7.39], [-5.81, 7.41, 8.32], [-5.81, 1.61, 8.33], [-5.81, 4.5, 9.76], [-4.36, 1.49, 9.93], [-4.36, 7.51, 9.93], [-5.81, 0.0, 10.49], [-5.81, 2.79, 10.87], [-5.81, 6.21, 10.87], [-5.81, 0.0, 12.49], [-4.36, 6.0, 12.49], [-4.36, 3.0, 12.49], [-5.81, 4.5, 13.04], [-5.81, 7.23, 13.51], [-5.81, 1.77, 13.51], [-5.81, 4.47, 15.1], [-4.36, 1.49, 15.09], [-4.36, 7.48, 15.08], [-2.91, 8.97, 15.67], [-5.82, 2.7, 16.11], [-5.82, 6.25, 16.07], [-2.92, 8.94, 17.71], [-4.38, 6.03, 17.7], [-4.36, 2.95, 17.68], [-5.81, 4.48, 18.21], [-5.82, 7.2, 18.63], [-5.82, 1.73, 18.64], [-2.9, 0.01, 7.13], [-1.45, 6.02, 7.48], [-1.45, 3.0, 7.49], [-2.9, 4.51, 7.39], [-2.91, 7.41, 8.32], [-2.9, 1.61, 8.33], [-2.9, 4.5, 9.76], [-1.45, 1.49, 9.93], [-1.45, 7.51, 9.93], [-2.9, 0.0, 10.49], [-2.9, 2.79, 10.87], [-2.9, 6.21, 10.87], [-2.9, 0.0, 12.49], [-1.45, 6.0, 12.49], [-1.45, 3.0, 12.49], [-2.9, 4.5, 13.04], [-2.9, 7.23, 13.51], [-2.9, 1.77, 13.51], [-2.91, 4.48, 15.09], [-1.45, 1.51, 15.09], [-1.45, 7.47, 15.09], [-0.0, 8.98, 15.7], [-2.9, 2.73, 16.11], [-2.91, 6.22, 16.1], [-0.0, 8.99, 17.74], [-1.46, 6.06, 17.72], [-1.44, 2.92, 17.72], [-2.93, 4.49, 18.33], [-2.92, 7.22, 18.6], [-2.9, 1.76, 18.67], [0.0, 0.01, 7.13], [1.45, 6.02, 7.48], [-13.07, 3.0, 7.49], [0.0, 4.51, 7.39], [-0.0, 7.41, 8.32], [0.0, 1.61, 8.33], [-0.0, 4.5, 9.76], [-13.07, 1.49, 9.93], [1.45, 7.51, 9.93], [-14.52, 0.0, 10.49], [0.0, 2.79, 10.87], [0.0, 6.21, 10.87], [-0.0, 0.0, 12.49], [1.45, 6.0, 12.49], [-13.07, 3.0, 12.49], [-0.0, 4.5, 13.04], [-0.0, 7.23, 13.51], [0.0, 1.77, 13.51], [-0.0, 4.49, 15.09], [-13.07, 1.51, 15.08], [1.45, 7.49, 15.09], [0.0, 0.02, 15.68], [0.0, 2.75, 16.1], [-0.01, 6.23, 16.09], [0.01, 0.04, 17.71], [1.45, 6.02, 17.67], [-13.05, 2.95, 17.7], [0.01, 4.48, 18.34], [0.01, 7.23, 18.59], [0.02, 1.76, 18.59], [-12.02, 2.01, 31.27], [-0.98, 1.75, 31.24], [-8.08, 6.66, 30.34], [2.05, 8.23, 30.33], [-9.9, 8.52, 30.01], [-6.36, 8.63, 30.02], [-11.41, 2.37, 28.29], [-0.39, 2.14, 28.28], [-11.65, 4.94, 27.47], [-13.06, 0.38, 27.47], [-11.99, 7.49, 26.72], [-8.39, 7.53, 26.72], [-12.76, 1.58, 25.1], [-1.79, 1.47, 25.07], [-8.77, 6.37, 24.3], [1.38, 7.9, 24.25], [-10.57, 8.23, 23.7], [-6.96, 8.29, 23.6], [-11.42, 2.3, 21.84], [-0.43, 2.18, 21.83], [-11.69, 4.84, 21.15], [-13.12, 0.36, 21.27], [-11.83, 7.41, 20.7], [-8.42, 7.59, 20.68], [-6.21, 5.0, 31.27], [-9.69, 4.75, 31.24], [-5.17, 0.66, 30.34], [-9.57, 2.23, 30.33], [-6.99, 2.52, 30.01], [-3.45, 2.63, 30.02], [-5.6, 5.36, 28.29], [-9.1, 5.14, 28.28], [-5.84, 7.94, 27.47], [-7.25, 3.37, 27.47], [-9.08, 1.5, 26.72], [-5.48, 1.54, 26.72], [-6.92, 4.59, 25.1], [-10.53, 4.47, 25.07], [-5.84, 0.37, 24.27], [-10.24, 1.89, 24.27], [-7.66, 2.23, 23.74], [-4.03, 2.29, 23.56], [-5.57, 5.33, 21.81], [-9.17, 5.15, 21.91], [-5.87, 7.89, 21.11], [-7.31, 3.42, 21.35], [-8.93, 1.5, 20.7], [-5.53, 1.69, 20.71], [-0.4, 8.0, 31.27], [-3.88, 7.75, 31.24], [0.64, 3.66, 30.34], [-3.76, 5.23, 30.33], [-1.18, 5.52, 30.01], [-12.17, 5.63, 30.02], [0.21, 8.36, 28.29], [-3.29, 8.14, 28.28], [-2.93, 1.95, 27.47], [-1.44, 6.37, 27.47], [-3.27, 4.49, 26.72], [0.33, 4.53, 26.72], [-1.13, 7.55, 25.08], [-4.69, 7.46, 25.07], [-0.06, 3.37, 24.26], [-4.4, 4.9, 24.24], [-1.84, 5.24, 23.61], [-12.81, 5.29, 23.59], [0.23, 8.33, 21.8], [-3.34, 8.17, 21.86], [-2.96, 1.91, 21.06], [-1.48, 6.39, 21.2], [-3.12, 4.49, 20.53], [0.29, 4.62, 20.52]], "relaxed_positions_A": [[-11.62, 0.01, 7.13], [-10.17, 6.02, 7.48], [-10.17, 3.0, 7.49], [-11.62, 4.51, 7.39], [-11.62, 7.41, 8.32], [-11.62, 1.61, 8.33], [-11.62, 4.5, 9.76], [-10.16, 1.49, 9.93], [-10.17, 7.51, 9.93], [-11.62, 0.0, 10.49], [-11.62, 2.79, 10.87], [-11.62, 6.21, 10.87], [-11.62, 0.0, 12.49], [-10.17, 6.0, 12.49], [-10.17, 3.0, 12.49], [-11.62, 4.5, 13.04], [-11.62, 7.23, 13.51], [-11.62, 1.77, 13.51], [-11.62, 4.51, 15.09], [-10.17, 1.5, 15.08], [-10.17, 7.5, 15.09], [-11.62, 0.01, 15.63], [-11.62, 2.74, 16.07], [-11.61, 6.28, 16.1], [-11.62, 0.03, 17.67], [-10.16, 5.99, 17.7], [-10.19, 2.99, 17.67], [-11.61, 4.51, 18.22], [-11.62, 7.25, 18.62], [-11.61, 1.78, 18.57], [-8.71, 0.01, 7.13], [-7.26, 6.02, 7.48], [-7.26, 3.0, 7.49], [-8.71, 4.51, 7.39], [-8.72, 7.41, 8.32], [-8.71, 1.61, 8.33], [-8.72, 4.5, 9.76], [-7.26, 1.49, 9.93], [-7.26, 7.51, 9.93], [-8.71, 0.0, 10.49], [-8.71, 2.79, 10.87], [-8.71, 6.21, 10.87], [-8.71, 0.0, 12.49], [-7.26, 6.0, 12.49], [-7.26, 3.0, 12.49], [-8.71, 4.5, 13.04], [-8.71, 7.23, 13.51], [-8.71, 1.77, 13.51], [-8.71, 4.49, 15.1], [-7.26, 1.49, 15.09], [-7.26, 7.49, 15.08], [-5.81, 8.98, 15.64], [-8.71, 2.72, 16.1], [-8.72, 6.27, 16.1], [-5.83, 8.95, 17.68], [-7.24, 5.99, 17.69], [-7.27, 3.01, 17.7], [-8.71, 4.49, 18.21], [-8.7, 7.21, 18.63], [-8.75, 1.76, 18.63], [-5.81, 0.01, 7.13], [-4.36, 6.02, 7.48], [-4.36, 3.0, 7.49], [-5.81, 4.51, 7.39], [-5.81, 7.41, 8.32], [-5.81, 1.61, 8.33], [-5.81, 4.5, 9.76], [-4.36, 1.49, 9.93], [-4.36, 7.51, 9.93], [-5.81, 0.0, 10.49], [-5.81, 2.79, 10.87], [-5.81, 6.21, 10.87], [-5.81, 0.0, 12.49], [-4.36, 6.0, 12.49], [-4.36, 3.0, 12.49], [-5.81, 4.5, 13.04], [-5.81, 7.23, 13.51], [-5.81, 1.77, 13.51], [-5.81, 4.48, 15.1], [-4.36, 1.5, 15.09], [-4.36, 7.48, 15.08], [-2.91, 8.98, 15.63], [-5.82, 2.71, 16.1], [-5.81, 6.26, 16.08], [-2.91, 8.95, 17.66], [-4.38, 6.04, 17.71], [-4.36, 2.95, 17.69], [-5.81, 4.47, 18.21], [-5.82, 7.21, 18.64], [-5.81, 1.73, 18.64], [-2.9, 0.01, 7.13], [-1.45, 6.02, 7.48], [-1.45, 3.0, 7.49], [-2.9, 4.51, 7.39], [-2.91, 7.41, 8.32], [-2.9, 1.61, 8.33], [-2.9, 4.5, 9.76], [-1.45, 1.49, 9.93], [-1.45, 7.51, 9.93], [-2.9, 0.0, 10.49], [-2.9, 2.79, 10.87], [-2.9, 6.21, 10.87], [-2.9, 0.0, 12.49], [-1.45, 6.0, 12.49], [-1.45, 3.0, 12.49], [-2.9, 4.5, 13.04], [-2.9, 7.23, 13.51], [-2.9, 1.77, 13.51], [-2.9, 4.49, 15.09], [-1.45, 1.52, 15.09], [-1.45, 7.47, 15.09], [0.0, 8.99, 15.64], [-2.9, 2.74, 16.12], [-2.91, 6.24, 16.11], [0.0, 8.99, 17.69], [-1.45, 6.08, 17.74], [-1.44, 2.92, 17.73], [-2.94, 4.49, 18.35], [-2.92, 7.25, 18.61], [-2.9, 1.74, 18.66], [0.0, 0.01, 7.13], [1.45, 6.02, 7.48], [-13.07, 3.0, 7.49], [0.0, 4.51, 7.39], [-0.0, 7.41, 8.32], [0.0, 1.61, 8.33], [0.0, 4.5, 9.76], [-13.07, 1.49, 9.93], [1.45, 7.51, 9.93], [-14.52, 0.0, 10.49], [0.0, 2.79, 10.87], [0.0, 6.21, 10.87], [0.0, 0.0, 12.49], [1.45, 6.0, 12.49], [-13.07, 3.0, 12.49], [0.0, 4.5, 13.04], [0.0, 7.23, 13.51], [0.0, 1.77, 13.51], [-0.0, 4.5, 15.09], [-13.07, 1.52, 15.08], [1.45, 7.49, 15.09], [0.0, 0.01, 15.63], [-0.0, 2.75, 16.1], [-0.0, 6.25, 16.1], [0.02, 0.05, 17.67], [1.45, 6.03, 17.68], [-13.05, 2.95, 17.7], [0.01, 4.49, 18.34], [0.03, 7.25, 18.6], [0.02, 1.77, 18.6], [-12.0, 2.06, 31.26], [-0.96, 1.8, 31.23], [-8.06, 6.71, 30.33], [2.07, 8.28, 30.32], [-9.88, 8.57, 30.0], [-6.34, 8.68, 30.01], [-11.39, 2.42, 28.28], [-0.37, 2.2, 28.28], [-11.62, 5.0, 27.47], [-13.04, 0.43, 27.47], [-11.97, 7.55, 26.72], [-8.37, 7.59, 26.71], [-12.78, 1.61, 25.08], [-1.81, 1.52, 25.05], [-8.78, 6.42, 24.28], [1.37, 7.94, 24.26], [-10.6, 8.27, 23.67], [-6.98, 8.32, 23.57], [-11.44, 2.33, 21.84], [-0.46, 2.23, 21.83], [-11.68, 4.88, 21.17], [-13.16, 0.42, 21.22], [-11.87, 7.44, 20.7], [-8.43, 7.65, 20.66], [-6.19, 5.06, 31.26], [-9.67, 4.8, 31.23], [-5.15, 0.71, 30.33], [-9.55, 2.29, 30.32], [-6.97, 2.58, 30.0], [-3.43, 2.68, 30.01], [-5.58, 5.42, 28.28], [-9.08, 5.2, 28.28], [-5.81, 8.0, 27.47], [-7.23, 3.43, 27.47], [-9.06, 1.55, 26.72], [-5.46, 1.59, 26.71], [-6.94, 4.62, 25.08], [-10.55, 4.52, 25.06], [-5.86, 0.41, 24.25], [-10.27, 1.93, 24.26], [-7.71, 2.24, 23.75], [-4.06, 2.32, 23.55], [-5.58, 5.36, 21.82], [-9.19, 5.23, 21.91], [-5.87, 7.9, 21.03], [-7.34, 3.47, 21.35], [-8.95, 1.52, 20.7], [-5.55, 1.72, 20.73], [-0.38, 8.06, 31.26], [-3.86, 7.8, 31.23], [0.66, 3.71, 30.33], [-3.74, 5.29, 30.32], [-1.16, 5.57, 30.0], [-12.15, 5.68, 30.01], [0.23, 8.42, 28.28], [-3.27, 8.19, 28.28], [-2.91, 2.0, 27.47], [-1.42, 6.43, 27.47], [-3.25, 4.55, 26.72], [0.35, 4.59, 26.71], [-1.15, 7.58, 25.07], [-4.71, 7.51, 25.05], [-0.08, 3.41, 24.24], [-4.42, 4.93, 24.23], [-1.88, 5.27, 23.61], [-12.85, 5.33, 23.61], [0.2, 8.36, 21.83], [-3.36, 8.2, 21.86], [-2.98, 1.93, 21.02], [-1.5, 6.44, 21.18], [-3.13, 4.52, 20.55], [0.3, 4.67, 20.55]], "largest_force_eV_per_A": 0.063}, "notes_on_the_results": {"warnings": ["Alone, the slab of TaN has rearranged, moving an atom of Ta by 1.5 Å. Its bare levels are that slab's, and the work is measured against it.", "The method joins the film to the table's slab again only where under 0.5 J/m² of work is left, so this joined cell is the search's own, and may not be the lowest. A lower one would have a higher work, and could have another line-up and dipole.", "The comparison with measurements had each search's own bare slabs and joined cell, so it doesn't test a work that is found this way."], "why_null": "Values of work_of_separation_J_per_m2 that aren't known to be sound are left out."}, "run_times": ["structure search with the learned potential PET-MAD and D3 (222 atoms): 344 s on 16 vCPUs (AMD EPYC).", "r²SCAN+rVV10 relaxation of a slab in our DFT code, 3 runs (72 to 222 atoms): 95 to 835 s each on 16 vCPUs (AMD EPYC).", "r²SCAN+rVV10 single point of a slab in our DFT code, 3 runs (72 to 222 atoms): 45 to 740 s each on 16 vCPUs (AMD EPYC, Intel Xeon).", "r²SCAN+rVV10 single point of the table's slab in our DFT code (150 atoms): 89 s on 16 vCPUs (Intel Xeon)."]}